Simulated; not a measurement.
{"formula": "Sr6PtSb2", "space_group": "P-62m", "property": "orbital make-up of the electronic states", "method": {"name": "r²SCAN+rVV10, with Löwdin's projections of the states", "program": "our DFT code", "known_error": "In our tests on 61 crystals, our DFT code and VASP agreed within 0.05 eV on a centre and 1 point on a share nine times in ten, but another choice of orbitals often changes a share by 10 to 60% of itself, and typically moves a centre by 0.1 eV, or by 0.3 for an early metal's d and 0.7 for a metal's p."}, "notes": ["Our DFT code projects the states on free atoms' orbitals, made orthogonal by Löwdin's method, and our own script averages over energy, so counts and shares are approximate.", "A shell's centre is the mean energy of the middle 80% of its filled states, over all its element's atoms, and its marks are the means around their 10% and 90% points. Its count includes its share of the bonds, so a formally empty shell has one too.", "Energies are from the Fermi level, and states are counted down to −12 eV, or −17 for Sb 5s and Sb 5p. A shell may have gaps between its marks, so its centre is a mean and needn't be a level. Weight in a distant band can pull a mark far out, and the centre too.", "Densities of states are of both spins, and are converged to about 5%, except beside narrow peaks and in dips. Those at the Fermi level are averaged over about 0.1 eV, so beside a steep edge they take in its tail.", "The rest of the states lies in shells that aren't named, such as most elements' outer s, or in no orbital, as between the atoms. Most metals' empty p shells aren't projected on, so their neighbours' counts and shares take in part of that weight.", "The empty d shell of Sr is projected on for the shares, and not for the counts.", "The d shell of Sr is wide enough to take in part of the neighbours' states, so its weight at the Fermi level can be too high.", "These states are calculated without spin–orbit coupling, which would split Pt 5d and Sb 5p."], "caution": "The crystal's structure or ground state is in some doubt; see the notes after the results.", "values": {"filled_shells": {"Pt 5d": {"electrons_per_atom": 9.5, "centre_eV": -2.71, "lower_mark_eV": -3.0, "upper_mark_eV": -2.5}, "Sb 5s": {"electrons_per_atom": 1.8, "centre_eV": -9.29, "lower_mark_eV": -9.5, "upper_mark_eV": -7.9}, "Sb 5p": {"electrons_per_atom": 5.0, "centre_eV": -2.48, "lower_mark_eV": -3.3, "upper_mark_eV": -1.5}}, "states_at_the_fermi_level_per_eV_per_atom": 0.36, "mean_states_per_eV_per_atom_in_ranges_from_the_fermi_level": {"−1.5 to 0 eV": 0.31, "−0.3 to 0 eV": 0.49, "0 to 0.3 eV": 0.46, "0 to 1.5 eV": 0.89}, "shares_at_the_fermi_level_percent": {"Sr 4d": 61, "Sb 5p": 6, "Pt 5d": 2, "the rest": 31}, "states_at_the_fermi_level_per_eV_per_atom_of_its_element": {"Sr 4d": 0.33, "Pt 5d": 0.051, "Sb 5s": 0.008, "Sb 5p": 0.1}}, "structure": {"cell": {"a": 8.717, "c": 4.755}, "sites": [["Sr", "3f", 0.408, 0, 0], ["Sr", "3g", 0.7552, 0, 0.5], ["Pt", "1a", 0, 0, 0], ["Sb", "2d", "1/3", "2/3", 0.5]], "relaxed_in": "r²SCAN+rVV10", "starting_structure": "a calculated one from the Alexandria database"}, "ground_state": {"method": "r²SCAN+rVV10", "program": "our DFT code", "energy_above_hull_meV_per_atom": 80, "magnetic_order": "ferromagnetic", "kind_of_order_is_decided_in_this_method": false}, "notes_on_the_results": {"notes": ["Within 1.5 eV of the Fermi level the density of states, per eV and atom and averaged over about 0.1 eV, is highest (1.52) at +1.15 eV. Within 1.5 eV of the Fermi level it is lowest (0.011) at −1.20 eV.", "The remaining notes are on the crystal's structure and ground state.", "The magnetic order is undecided, since a rougher run with opposed spins, which are slight within the atomic spheres, ended near or below parallel spins and wasn't followed up. DFT often gives a metal weak moments that the real one lacks, so this one's may not be real."]}, "run_times": {"this_property": ["Our DFT code, r²SCAN+rVV10 single point with density of states, 2 runs (9 atoms, 200 k-points, 1,134-point k-mesh for the density of states, spin-polarised): 80 s to 2.0 min each on 16 vCPUs (Intel Xeon).", "Of these, the runs added for the analysis of the shells (methods run: r²SCAN+rVV10) used 31 vCPU-minutes.", "Of these, the runs added for the analysis of the Fermi level (methods run: r²SCAN+rVV10) used 21 vCPU-minutes.", "A calculation may also rest on runs that weren't added for it."]}}